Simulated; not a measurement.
{"formula": "Ta2NbGa", "space_group": "P4/mmm", "property": "electric field gradients and quadrupole couplings", "method": {"name": "r²SCAN", "program": "dft", "known_error": "In our tests on 74 crystals, 83 quadrupole couplings of various elements lay typically 10% from the measured ones, and within 25% four times in five, though small ones can be far off."}, "notes": ["The gradients are for atoms at rest. Vzz is the tensor's principal value of largest size. A coupling is the size of eQVzz/h, for the isotope's tabulated quadrupole moment Q (Stone, IAEA, INDC(NDS)-0833, 2021).", "Spin–orbit coupling is left out, which can move the gradients at and beside Ta. In our tests it moved some heavy elements' by next to nothing, and Bi's in Bi₂Se₃ by over half."], "caution": "Some of these results are doubtful; see the notes after them.", "values": {"sites": {"Ta": {"Vzz_1e21_V_per_m2": -4.4, "asymmetry": 0.0, "isotope": "181Ta", "quadrupole_coupling_size_MHz": 337, "highest_NQR_line_MHz": 72.3}, "Nb": {"Vzz_1e21_V_per_m2": 5.37, "asymmetry": 0.0, "isotope": "93Nb", "quadrupole_coupling_size_MHz": 41.5, "highest_NQR_line_MHz": 6.92}, "Ga": {"Vzz_1e21_V_per_m2": -2.71, "asymmetry": 0.0, "Vzz_axis": "along c (towards a neighbouring Nb)", "isotope": "69Ga", "quadrupole_coupling_size_MHz": 11.2, "highest_NQR_line_MHz": 5.61}}}, "structure": {"cell": {"a": 3.388, "c": 5.975}, "sites": [["Ta", "2g", 0, 0, 0.2566], ["Nb", "1c", 0.5, 0.5, 0], ["Ga", "1d", 0.5, 0.5, 0.5]], "relaxed_in": "r²SCAN", "starting_structure": "a calculated one from the Alexandria database"}, "ground_state": {"method": "r²SCAN", "program": "dft", "energy_above_hull_meV_per_atom": 92, "magnetic_order": "none"}, "notes_on_the_results": {"notes": ["By Löwdin's projections, Ga's p orbital along the axis of Vzz holds 0.94 electrons, and the two across it 0.84 each on average. These counts move charge from anions to cations, so they compare only between sites with like neighbours, and to about 0.03 electron. In our tests an imbalance of under 0.2 electron followed the gradient poorly.", "At Ta and Nb, a coarser mesh of k-points may change the gradient by up to a quarter, or by 0.04 × 10²¹ V/m² where it is small."]}, "run_times": {"this_property": ["r²SCAN single point with electric field gradients (4 atoms, 13,754 k-points): 13 s on 16 vCPUs (AMD EPYC).", "r²SCAN single point with electric field gradients (4 atoms, 5,776 k-points): 23 s on 4 vCPUs (AMD EPYC).", "r²SCAN single point (4 atoms, 3,072 k-points): 19 s on 4 vCPUs (AMD EPYC).", "Together these used 6.3 vCPU-minutes."]}}